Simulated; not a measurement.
{"formula": "ThOs2Si2", "space_group": "I4/mmm", "property": "shifts of the vibrations at Γ with pressure", "method": {"name": "harmonic modes at Γ, from force constants by perturbation theory in r²SCAN, in cells with 2% less and more volume, with the shape and atoms relaxed", "program": "The DFT code, with our own scripts for the modes and their slopes", "known_error": "In our only test on a metal, Sb, the slope was nearly twice the measured one, while in 14 insulators without moments, half of 62 measured slopes, all under 10 cm⁻¹ per GPa, were met within 0.4."}, "notes": ["A Grüneisen parameter is −d ln ν/d ln V, and a slope is that times the frequency over the bulk modulus, both at zero pressure and 0 K.", "In our tests, two codes' Grüneisen parameters differed by up to 0.15 for lines above 170 cm⁻¹, and mostly by up to 0.4 for those from 90 to 150, and none under 90 was compared. For a line near 90 cm⁻¹ that pressure softens fast, they were −5.9 and −4.4.", "In our tests on 20 non-magnetic metals in r²SCAN, 1.5 times the k-points along each axis changed the highest line's Grüneisen parameter by 3% or less in 18, and by 10 and 14% in the other two.", "The k-points can move a metal's low modes far: in our tests a denser mesh raised one by half in one metal, and made a large imaginary one real in another.", "The vibrations are calculated without spin–orbit coupling, which can shift them with such heavy atoms."], "caution": "Some of these results are doubtful; see the notes after them.", "values": {"highest_mode_slope_cm-1_per_GPa": 4.0, "highest_mode_gruneisen_parameter": 1.88, "least_gruneisen_parameter_of_modes_from_50_cm-1": 1.0, "modes": [{"frequency_cm-1": 97, "symmetry": "Eu", "allowed_in": "infrared", "gruneisen_parameter": 2.5, "slope_cm-1_per_GPa": 1.2, "kinetic_energy_and_motion": "Th 65%, Os 34%"}, {"frequency_cm-1": 109, "symmetry": "A2u", "allowed_in": "infrared", "gruneisen_parameter": 2.8, "slope_cm-1_per_GPa": 1.6, "kinetic_energy_and_motion": "Th 65%, Os 33%"}, {"frequency_cm-1": 127, "symmetry": "B1g", "allowed_in": "Raman", "gruneisen_parameter": 1.6, "slope_cm-1_per_GPa": 1.1, "kinetic_energy_and_motion": "Os 100%"}, {"frequency_cm-1": 162, "symmetry": "Eg", "allowed_in": "Raman", "gruneisen_parameter": 1.0, "slope_cm-1_per_GPa": 0.8, "kinetic_energy_and_motion": "Os 92%"}, {"frequency_cm-1": 338, "symmetry": "A2u", "allowed_in": "infrared", "gruneisen_parameter": 1.1, "slope_cm-1_per_GPa": 2.0, "kinetic_energy_and_motion": "Si 89%; stretches Os–Si"}, {"frequency_cm-1": 375, "symmetry": "Eu", "allowed_in": "infrared", "gruneisen_parameter": 1.34, "slope_cm-1_per_GPa": 2.7, "kinetic_energy_and_motion": "Si 90%; stretches Os–Si"}, {"frequency_cm-1": 395, "symmetry": "Eg", "allowed_in": "Raman", "gruneisen_parameter": 1.13, "slope_cm-1_per_GPa": 2.4, "kinetic_energy_and_motion": "Si 92%; stretches Os–Si"}, {"frequency_cm-1": 397, "symmetry": "A1g", "allowed_in": "Raman", "gruneisen_parameter": 1.88, "slope_cm-1_per_GPa": 4.0, "kinetic_energy_and_motion": "Si 100%"}], "bulk_modulus_GPa": 189, "percent_change_of_axes_for_1_percent_of_volume": {"a": 0.29, "c": 0.42}}, "structure": {"cell": {"a": 4.224, "c": 9.762}, "sites": [["Th", "2a", 0, 0, 0], ["Os", "4d", 0, 0.5, 0.25], ["Si", "4e", 0, 0, 0.3677]], "relaxed_in": "r²SCAN", "starting_structure": "a calculated one from the Materials Project"}, "ground_state": {"method": "r²SCAN", "program": "dft", "energy_above_hull_meV_per_atom": 0, "magnetic_order": "none"}, "notes_on_the_results": {"notes": ["If it's really a metal, free electrons largely hide the infrared lines.", "A separate calculation of its harmonic spectrum, by frozen waves, found no imaginary mode at its own wavevectors."]}, "run_times": {"this_property": ["r²SCAN relaxation in a fixed cell, 5 runs (5 atoms, 1,125 k-points): from 5 s to 11 s (both of those: 2 steps) on 16 vCPUs (Intel Xeon), summing to 37 s.", "r²SCAN relaxation in a fixed cell, 2 runs (5 atoms, 1,125 k-points, 2 steps): 15 s each on 4 vCPUs (Intel Xeon).", "r²SCAN DFPT Γ-point phonons with their ground state, 3 runs (5 atoms, 1,125 k-points): 79 s to 1.9 min each on 16 vCPUs (Intel Xeon), summing to 5.1 min.", "Together these used 93 vCPU-minutes."]}}